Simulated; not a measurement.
{"formula": "La2(SeO3)3", "space_group": "Pnma", "property": "band gap", "method": {"name": "HSE06, without phonons or spin–orbit coupling, but for the values that name the coupling", "program": "dft"}, "notes": ["HSE06's band edges were sought on its k-mesh, at points where the ground state's bands lie at or near their edges, and where its own levels pointed to a narrower gap. So a place that symmetry doesn't fix is usually taken from those bands, and is only rough.", "Coordinates of k are in the reciprocal axes of the conventional cell."], "caution": "The crystal's structure or ground state is in some doubt; see the notes after the results.", "structure": {"cell": {"a": 8.476, "b": 14.327, "c": 7.1}, "sites": [["La", "8d", 0.1987, 0.0639, 0.1813], ["Se", "4c", 0.4572, 0.25, 0.408], ["Se", "8d", 0.0478, 0.1245, 0.68], ["O", "4c", 0.1565, 0.25, 0.0682], ["O", "8d", 0.0572, 0.6557, 0.7618], ["O", "8d", 0.0745, 0.0403, 0.8508], ["O", "8d", 0.1149, 0.575, 0.413], ["O", "8d", 0.2004, 0.0974, 0.534]], "relaxed_in": "r²SCAN", "starting_structure": "a measured one from the Crystallography Open Database"}, "values": {"band_gap_eV": 5.05, "gap_type": "indirect", "valence_top_at": "Γ", "conduction_bottom_at": "near k = (0.04, 0, 0.39)", "least_direct_gap_eV": 5.12, "least_direct_gap_at": "near k = (0.04, 0, 0.39)", "band_gap_with_spin_orbit_eV": 5.05}, "ground_state": {"method": "r²SCAN", "program": "dft", "energy_above_hull_meV_per_atom": 0, "band_gap_eV": 4.05, "magnetic_order": "none"}, "notes_on_the_results": {"notes": ["Spin–orbit coupling doesn't change the gap in r²SCAN on this structure, and so is taken not to change HSE06's.", "The remaining notes are on the crystal's structure and ground state.", "Learned potentials relaxed some other structures of this formula and put them higher, and DFT didn't calculate them, so one may still be lower."], "on_the_method": {"known_error": "In our tests on crystals other than halides to which it gave 4 to 6 eV, HSE06 missed 14 measured band gaps by 0.4 eV on average, nearly always too narrow, and 28 edges of absorption by as much, either way."}}, "run_times": {"this_property": ["HSE06 single point with band energies (56 atoms, 8 k-points, bands at 5 k-points): 69 s on 32 vCPUs (AMD EPYC).", "r²SCAN+SOC single point with band energies (56 atoms, 12 k-points, with a search for the band edges over many further k-points): 74 s on 16 vCPUs (AMD EPYC).", "Together these used 57 vCPU-minutes.", "Of these, the runs added for a study of the band edges with spin–orbit coupling (methods run: r²SCAN+SOC) used 20 vCPU-minutes.", "A calculation may also rest on runs that weren't added for it."]}}